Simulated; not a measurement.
{"formula": "NaLi3SiO4", "space_group": "I4_1/a", "property": "point defect", "of": {"defect": "Na on Li's site", "site": ["Li", "16f", 0.03, 0.0895, 0.5632]}, "method": {"name": "HSE06 supercell at one k-point, with the atoms held where r²SCAN left them after a search in PBEsol, and corrected for its size", "program": "VASP 6.6.1, with our DFT code for the band gap and the permittivities, and pydefect 0.10.1 for the correction", "known_error": "This sort of defect wasn't checked systematically, but donors' levels deeper than 0.1 eV were 0.3 eV from measured ones on average, and anion vacancies' 0.5 eV; it binds localised holes less deeply than our study in r²SCAN, by up to 2 eV in the widest gaps."}, "notes": ["An electron that might trap itself beside it wasn't sought.", "The remaining notes are on the crystal's structure and ground state.", "The gap in r²SCAN is typically 20 to 30% too narrow, by our tests."], "caution": "Some of these results are doubtful; see the notes after them.", "structure": {"origin_choice": 2, "cell": {"a": 10.731, "c": 12.571}, "sites": [["Na", "16f", 0.2214, 0.0136, 0.4046], ["Li", "16f", 0.0003, 0.385, 0.3212], ["Li", "16f", 0.0201, 0.092, 0.056], ["Li", "16f", 0.03, 0.0895, 0.5632], ["Si", "16f", 0.0383, 0.0691, 0.8054], ["O", "16f", 0.0397, 0.3982, 0.9138], ["O", "16f", 0.0519, 0.4234, 0.7009], ["O", "16f", 0.0829, 0.4235, 0.1834], ["O", "16f", 0.0951, 0.4138, 0.453]], "relaxed_in": "r²SCAN", "starting_structure": "a measured one from the Crystallography Open Database"}, "values": {"stable_charges": null, "transition_levels": null}, "ground_state": {"method": "r²SCAN", "program": "our DFT code", "energy_above_hull_meV_per_atom": 0, "magnetic_order": "none"}, "notes_on_the_results": {"notes": ["Charges from +2 to −2 were calculated, in a supercell of 72 atoms whose images lie 9.9 Å apart. There, at one mean-value k-point, away from Γ, VASP relaxed 19 defect structures with PBEsol, and then, with r²SCAN, the best at each charge that the defect held. A relaxation stops, often at its first step in the second functional, once it is predicted to gain under 4 meV more in the first or 8 meV in the second, and that gain is counted. One that runs out of steps may have up to 50 meV left. The size correction (after Kumagai and Oba) uses a static permittivity of 7.4 to 8.1 by axis. Of three sites it is on the one that is lowest at a charge of 0, by 0.06 and 0.06 eV in PBEsol. Its other charges were started only there, and on another site its levels may differ.", "VASP then ran HSE06 on two of the defect's structures and on the perfect cell, with the atoms held. Those are the states that were stable in r²SCAN or might become so, and the hybrid hasn't tested any other charge. The valence-band top is the perfect cell's highest level, moved by r²SCAN's step from its k-point to the true top, and the gap of 6.5 eV is HSE06's by our DFT code.", "Its levels in HSE06 aren't settled, since the study in r²SCAN, with self-interaction taken out, traps a hole on it, and the hybrid binds it less than that study does, and by under 0.6 eV if at all, on a structure from that study.", "Counting from the valence-band top, the study from r²SCAN's energies, in the same gap, has (+1/0) at 1.10 eV. That study's energy at a charge of +1 isn't plain r²SCAN's, whose self-interaction tends to spread a carrier. The trapped hole's energy is taken from its orbital, as calculated in the same structure without that carrier.", "These further numbers aren't settled. By HSE06's own states, at +1 and 0, (+1/0) lies 0.07 eV above the valence-band top."]}, "run_times": {"this_property": ["Our DFT code, r²SCAN single point (72 atoms, 16 k-points): 7 s on 16 vCPUs (AMD EPYC).", "Our DFT code, HSE06 single point with band energies (72 atoms, 2×2×2 k-mesh, bands at 2 k-points): 4.9 min on 16 vCPUs (AMD EPYC).", "Our DFT code, r²SCAN single point with band energies (72 atoms, 3×3×3 k-mesh, bands at 4 k-points): 11 s on 16 vCPUs (AMD EPYC).", "Our DFT code, r²SCAN DFPT Γ-point phonons, permittivity and Born charges with their ground state (72 atoms, 16 k-points, further k-points of its own for the field's response): 4.5 min on 16 vCPUs (AMD EPYC).", "pydefect, finite-size charge corrections, 21 runs: 2 to 4 s each on 4 vCPUs (AMD EPYC), summing to 58 s.", "Its runs, timed or not, include those on the perfect crystal, and the semilocal search for the defect's structures."]}}